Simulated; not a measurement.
{"formula": "Ta5Ge3", "space_group": "P6_3/mcm", "property": "relaxed structure and formation energy", "method": {"name": "r²SCAN", "program": "our DFT code", "known_error": "On alloys and other crystals with few anions or none in our tests, it missed measured formation enthalpies by 0.05 eV per atom and volumes by 1.5% on average. Its competing phases and elements may have used any of our builds. Put on one zero, their energies agreed within 0.13 meV per atom in nine of ten, but about one magnetic run in fifty ended in another state."}, "notes": ["A learned potential took the relaxation's first steps, and DFT finished it. No distortion of lower symmetry was looked for, except any that an order of spins or orbitals brings, so the crystal may be unstable against one.", "The values with spin–orbit coupling rest on a further run, with no atom moved. All the others leave it out. In our tests on six compounds, our DFT code and VASP differed by 0.01 eV per atom on average in the coupling's effect on the formation energy.", "The hull is built from a list of measured and predicted phases of these elements, in the same method. Most of those were relaxed by a learned potential and then loosely by DFT, which in a few left the potential's cell as it was.", "In our tests the cohesive energies of 22 transition metals missed by 0.4 eV per atom on average, and a compound carries its elements' errors in proportion.", "The states at the Fermi level are averaged over about 0.1 eV.", "A label such as Ta1 counts that element's sites, in the structure's order.", "The formation energy is relative to bcc Ta and diamond Ge.", "A real form can lie above another if it is made at high pressure or temperature. DFT can also misrank two forms, as r²SCAN puts rutile above anatase, and hcp Co above bcc."], "caution": "Some of these results are doubtful; see the notes after them.", "structure": {"cell": {"a": 7.609, "c": 5.296}, "sites": [["Ta", "4d", "1/3", "2/3", 0], ["Ta", "6g", 0.2394, 0, 0.25], ["Ge", "6g", 0.6037, 0, 0.25]], "relaxed_in": "r²SCAN", "before_relaxation": {"source": "a calculated one from the Materials Project", "space_group": "P6_3/mcm", "cell": {"a": 7.655, "c": 5.347}, "sites": [["Ta", "4d", "1/3", "2/3", 0], ["Ta", "6g", 0.2375, 0, 0.25], ["Ge", "6g", 0.603, 0, 0.25]]}}, "values": {"formation_energy_eV_per_atom": -0.318, "energy_above_hull_meV_per_atom": 100, "cohesive_energy_eV_per_atom": 6.75, "band_gap_eV": 0.0, "states_at_fermi_level_per_eV_per_atom": 0.66, "unenhanced_sommerfeld_coefficient_mJ_per_K2_per_mol_of_atoms": 1.56, "density_g_per_cm3": 14.04, "volume_Å3_per_atom": 16.6, "magnetic_order": "none", "formation_energy_with_spin_orbit_eV_per_atom": -0.338, "band_gap_with_spin_orbit_eV": 0.0, "states_at_fermi_level_with_spin_orbit_per_eV_per_atom": 0.49, "dimensions_of_bonding": 3, "is_polar": false, "nearest_neighbours_Å": {"Ta–Ge": 2.63, "Ta–Ta": 2.65}, "neighbours": {"Ta1": "8 Ta (2 at 2.65 and 6 at 3.24 Å) and 6 Ge at 2.68 Å", "Ta2": "5 Ge (2 at 2.63, 1 at 2.77 and 2 at 2.90 Å) and 10 Ta (2 at 3.15, 4 at 3.21 and 4 at 3.24 Å)", "Ge": "9 Ta at 2.63 to 2.90 Å and 2 Ge at 3.08 Å"}, "lowest_mixture_of_other_formulas": [{"formula": "Ta2Ge", "space_group": "Pnma", "share_of_atoms": 0.75, "formation_energy_eV_per_atom": -0.383, "structure_is_from": "OQMD"}, {"formula": "TaGe", "space_group": "P2_13", "share_of_atoms": 0.25, "formation_energy_eV_per_atom": -0.316, "structure_is_from": "Alexandria"}], "energy_above_that_mixture_meV_per_atom": 48}, "measured": ["Measured on Ta5Ge3 (α, I4/mcm): band gap 0 eV (metallic, no gap).", "Measured on Ta5Ge3 (phase not stated): band gap 0 eV (metallic, no gap)."], "notes_on_the_results": {"notes": ["The crystal lies 100 meV per atom above another structure of this formula, one from our own calculations in space group I4/mcm. That structure has a formation energy of −0.418 eV per atom and 16.5 Å³ per atom, and is listed with 16 atoms in its primitive cell. On its own mesh of k-points, that structure's gap is zero in r²SCAN.", "The relaxed crystal is itself among the listed phases, one from the Materials Project, and the Materials Project or the COD lists a sample in its space group.", "No lower state came from starting with parallel or opposed spins.", "Spin–orbit coupling's change in the states at the Fermi level is so large that it may come from a sharp peak in the density of states, and is then unreliable."]}, "run_times": {"relaxation_and_ground_state": ["The learned potential PET-MAD, first guess at the structure, which DFT may not use (16 atoms): 11 s on 4 vCPUs (Intel Xeon).", "Our DFT code, r²SCAN single point, 9 runs (16 atoms): from 10 s (252 k-points, light settings) to 41 s (175 k-points, spin-polarised, light settings) on 4 vCPUs (Intel Xeon), summing to 3.1 min.", "Our DFT code, r²SCAN single point, 4 runs (spin-polarised, light settings): from 17 s (16 atoms, 175 k-points) to 77 s (32 atoms, 126 k-points) on 16 vCPUs (Intel Xeon), summing to 2.6 min.", "Our DFT code, r²SCAN relaxation, 2 runs (16 atoms): 14 s (175 k-points, 5 steps) and 20 s (490 k-points, 4 steps) on 16 vCPUs (Intel Xeon).", "Our DFT code, r²SCAN single point with band energies (16 atoms, 200 k-points, bands at 104 k-points): 20 s on 16 vCPUs (Intel Xeon).", "Our DFT code, r²SCAN single point with density of states (16 atoms, 96 k-points, 768-point k-mesh for the density of states): 18 s on 16 vCPUs (Intel Xeon).", "Our DFT code, r²SCAN+SOC single point with density of states (16 atoms, 96 k-points, 768-point k-mesh for the density of states): 98 s on 16 vCPUs (Intel Xeon).", "Together these used 1.7 vCPU-hours."]}}